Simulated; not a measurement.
{"material": "amorphous Sr₀.₇Y₀.₃O₁.₁₅ on Ge", "family": "amorphous insulators on silicon, germanium and other cubic channels", "design": {"channel": "Ge", "host": "Sr", "guest": "Y", "share": 0.3, "nitrogen": 0}, "what": "one periodic stack of amorphous Sr₀.₇Y₀.₃O₁.₁₅ and Ge(001), with two interfaces", "formula": "Sr42Y18Ge88O85", "method": "A stack is periodic, with two abrupt interfaces on Ge(001), and has no native oxide, interlayer, hydrogen or fixed charge. The insulator has just enough extra anions to take the electrons of the faces' cut bonds. The insulator was melted and quenched between the faces by the learned potential PET-MAD, with every mass set to 25 u, under restraints that keep the channel whole, its back bonds free of anions, the anions apart and the film unpolarised. Then r²SCAN relaxed it for up to about eight steps at one k-point, with the channel's inner planes held, and lined up the two sides by the potentials at their atoms. The insulator's edges are medians over 6 cells of the glass alone, which PET-MAD quenched and r²SCAN relaxed. They are from PBE0 with 1/ε∞ of exact exchange, in one snapshot of PET-MAD's zero-point and 300 K vibrations. The channel's edges are HSE06's at r²SCAN's lattice, with the valence edge raised as spin–orbit coupling raises r²SCAN's. The code is our DFT code, but for the channel's lattice and spin–orbit shift and the glass's ε∞, which are VASP's.", "check_against_measurements": {"summary": "This method failed its check, against internal photoemission from one group on 12 channels and photoemission from seven groups on silicon. Between channels, a change in the insulator's conduction edge over the channel's valence edge was 0.68 eV off (root mean square), where 0.5 was allowed and predicting no change gives 0.70. A change of insulator was 0.69 eV off for electrons, against 0.64, and 0.87 for holes, against 0.92. Without silica, both were about twice as far off as predicting no change. Against internal photoemission, the conduction edges of insulators other than silica lay 0.5 eV too low on silicon, on average, and 0.5 eV too high on germanium. Barriers for holes were 0.7 eV too high on average, and Al₂O₃'s and HfO₂'s on silicon 0.9 to 2.3 eV too high. Nine of the alloy channels weren't compared, SiGe among them. The channel's gap, which the barrier for electrons subtracts, is unchecked, as are the density, the permittivity and the bonds.", "properties": {}}, "caveats": ["The potential feels no long-range field, and it sets where the ions near the interface end up, and so the interface's dipole. Melting eight pairs again in r²SCAN moved their mean barriers by up to 0.7 eV, and the standard errors leave that out.", "A stack has a gap if r²SCAN gives it over 0.3 eV at its one k-point. The others are averaged in, and the mean is unsound if they are the majority.", "By our own rule, a cell is partly crystallised if its cations' strongest Bragg peak is over half a perfect crystal's. Glassy ones have 0.15 to 0.4 of it, and some lie between.", "The hybrid's gaps of these glasses can miss those of real films by about 2 eV either way. Silica's is 9.9 eV against a measured 8.9 (Afanas'ev and Stesmans, 2000)."], "this_stack": {"electron_barrier_ev": 1.797, "hole_barrier_ev": 2.256, "r2scan_gap_at_one_k_point_ev": 0.98}, "mean_of_all_stacks": {"electron_barrier_ev": 2.061, "hole_barrier_ev": 1.992, "percent_with_a_gap": 100.0}, "partly_crystallised": false, "strongest_bragg_peak_of_the_cations": 0.291, "mean_atom_of_the_channel_faces": {"bonds_to_insulator_anions": 2.062, "bonds_to_insulator_cations": 0.0, "bonds_along_the_face": 0.0, "share_with_under_four_bonds": 0.0}, "largest_force_left_ev_angstrom": 0.062, "quench_ps": 14.1, "structure_from_learned_potential": {"lattice_angstrom": [[11.361, 0.0, 0.0], [0.0, 11.361, 0.0], [0.0, 0.0, 36.886]], "sites_fractional": [["Ge", 0.9967, 0.9782, 0.3889], ["Ge", 0.2683, 0.2674, 0.3902], ["Ge", 0.0215, 0.5148, 0.38], ["Ge", 0.2363, 0.7307, 0.3824], ["Ge", 0.524, 0.0212, 0.384], ["Ge", 0.7436, 0.2435, 0.3821], ["Ge", 0.4815, 0.4747, 0.3849], ["Ge", 0.7772, 0.7744, 0.3862], ["Ge", 0.1364, 0.3714, 0.3465], ["Ge", 0.3745, 0.1293, 0.3489], ["Ge", 0.1248, 0.8725, 0.3463], ["Ge", 0.3783, 0.6198, 0.3462], ["Ge", 0.6244, 0.3754, 0.3453], ["Ge", 0.8878, 0.1232, 0.3491], ["Ge", 0.6321, 0.8766, 0.3471], ["Ge", 0.8777, 0.6312, 0.3462], ["Ge", 0.0043, 0.2505, 0.3092], ["Ge", 0.2513, 0.0021, 0.3097], ["Ge", 0.001, 0.7518, 0.3071], ["Ge", 0.2526, 0.5002, 0.3074], ["Ge", 0.4987, 0.249, 0.3081], ["Ge", 0.7558, 0.004, 0.309], ["Ge", 0.5032, 0.751, 0.3093], ["Ge", 0.7507, 0.5035, 0.3087], ["Ge", 0.125, 0.125, 0.2695], ["Ge", 0.375, 0.375, 0.2695], ["Ge", 0.125, 0.625, 0.2695], ["Ge", 0.375, 0.875, 0.2695], ["Ge", 0.625, 0.125, 0.2695], ["Ge", 0.875, 0.375, 0.2695], ["Ge", 0.625, 0.625, 0.2695], ["Ge", 0.875, 0.875, 0.2695], ["Ge", 0.0, 0.0, 0.231], ["Ge", 0.25, 0.25, 0.231], ["Ge", 0.0, 0.5, 0.231], ["Ge", 0.25, 0.75, 0.231], ["Ge", 0.5, 0.0, 0.231], ["Ge", 0.75, 0.25, 0.231], ["Ge", 0.5, 0.5, 0.231], ["Ge", 0.75, 0.75, 0.231], ["Ge", 0.125, 0.375, 0.1925], ["Ge", 0.375, 0.125, 0.1925], ["Ge", 0.125, 0.875, 0.1925], ["Ge", 0.375, 0.625, 0.1925], ["Ge", 0.625, 0.375, 0.1925], ["Ge", 0.875, 0.125, 0.1925], ["Ge", 0.625, 0.875, 0.1925], ["Ge", 0.875, 0.625, 0.1925], ["Ge", 0.0, 0.25, 0.154], ["Ge", 0.25, 0.0, 0.154], ["Ge", 0.0, 0.75, 0.154], ["Ge", 0.25, 0.5, 0.154], ["Ge", 0.5, 0.25, 0.154], ["Ge", 0.75, 0.0, 0.154], ["Ge", 0.5, 0.75, 0.154], ["Ge", 0.75, 0.5, 0.154], ["Ge", 0.125, 0.125, 0.1155], ["Ge", 0.375, 0.375, 0.1155], ["Ge", 0.125, 0.625, 0.1155], ["Ge", 0.375, 0.875, 0.1155], ["Ge", 0.625, 0.125, 0.1155], ["Ge", 0.875, 0.375, 0.1155], ["Ge", 0.625, 0.625, 0.1155], ["Ge", 0.875, 0.875, 0.1155], ["Ge", 0.004, 0.9949, 0.0785], ["Ge", 0.2565, 0.2476, 0.0766], ["Ge", 0.0047, 0.4983, 0.0757], ["Ge", 0.2577, 0.7435, 0.0746], ["Ge", 0.5059, 0.9971, 0.0733], ["Ge", 0.7497, 0.252, 0.0757], ["Ge", 0.499, 0.5051, 0.0754], ["Ge", 0.7447, 0.7569, 0.076], ["Ge", 0.1432, 0.3793, 0.0375], ["Ge", 0.3821, 0.1291, 0.0356], ["Ge", 0.1285, 0.8731, 0.0391], ["Ge", 0.397, 0.6374, 0.0313], ["Ge", 0.6285, 0.3857, 0.037], ["Ge", 0.8804, 0.1191, 0.0413], ["Ge", 0.6258, 0.8711, 0.0302], ["Ge", 0.875, 0.6304, 0.0409], ["Ge", 0.0271, 0.2269, 0.0071], ["Ge", 0.2348, 0.0132, 0.0005], ["Ge", 0.9839, 0.7648, 0.0019], ["Ge", 0.2931, 0.4779, 0.9964], ["Ge", 0.5021, 0.2689, 0.9965], ["Ge", 0.7879, 0.9896, 0.9954], ["Ge", 0.5376, 0.7385, 0.9763], ["Ge", 0.7432, 0.5285, 0.9995], ["O", 0.4677, 0.7789, 0.7283], ["O", 0.7495, 0.6442, 0.6732], ["O", 0.7905, 0.2264, 0.5812], ["O", 0.2834, 0.9537, 0.96], ["O", 0.209, 0.2095, 0.4294], ["Y", 0.9008, 0.4236, 0.8635], ["Y", 0.762, 0.277, 0.9362], ["O", 0.9629, 0.2738, 0.9663], ["O", 0.8391, 0.0573, 0.8011], ["O", 0.4831, 0.747, 0.5677], ["O", 0.7906, 0.0666, 0.9528], ["Sr", 0.6257, 0.7534, 0.6218], ["Sr", 0.1513, 0.3544, 0.6778], ["O", 0.967, 0.961, 0.5444], ["O", 0.8524, 0.0983, 0.4835], ["Sr", 0.0064, 0.7202, 0.7676], ["O", 0.2714, 0.4143, 0.8139], ["Sr", 0.9262, 0.7998, 0.6799], ["Y", 0.8869, 0.8582, 0.5878], ["Y", 0.1013, 0.5694, 0.4611], ["O", 0.5619, 0.8646, 0.9496], ["O", 0.7513, 0.7355, 0.7812], ["O", 0.5423, 0.5328, 0.4245], ["O", 0.4707, 0.0067, 0.8862], ["O", 0.6139, 0.1355, 0.5228], ["Sr", 0.9193, 0.8115, 0.9129], ["Y", 0.5877, 0.3242, 0.8584], ["Sr", 0.5101, 0.7527, 0.4372], ["Sr", 0.4377, 0.4689, 0.4823], ["Y", 0.8576, 0.1659, 0.848], ["O", 0.8882, 0.6141, 0.875], ["O", 0.7206, 0.7179, 0.426], ["Sr", 0.2775, 0.8751, 0.7608], ["Sr", 0.2657, 0.6169, 0.719], ["O", 0.0907, 0.4497, 0.8818], ["O", 0.5281, 0.5237, 0.8636], ["Y", 0.6436, 0.9976, 0.9123], ["O", 0.3821, 0.3175, 0.8864], ["O", 0.073, 0.6212, 0.6927], ["Y", 0.5676, 0.7933, 0.7769], ["Sr", 0.0339, 0.0596, 0.7747], ["Sr", 0.0916, 0.3787, 0.7722], ["O", 0.0308, 0.6939, 0.9619], ["O", 0.1279, 0.8215, 0.8941], ["O", 0.1688, 0.247, 0.5551], ["O", 0.1718, 0.1359, 0.8926], ["O", 0.5581, 0.931, 0.6451], ["O", 0.767, 0.3366, 0.8256], ["Y", 0.3862, 0.4982, 0.9079], ["O", 0.2953, 0.9085, 0.5088], ["Sr", 0.2755, 0.988, 0.4479], ["O", 0.2549, 0.625, 0.5716], ["Sr", 0.7554, 0.5094, 0.4438], ["Sr", 0.1209, 0.5947, 0.6227], ["Y", 0.7958, 0.0879, 0.5415], ["O", 0.2632, 0.4162, 0.7277], ["O", 0.6906, 0.1657, 0.884], ["Sr", 0.6923, 0.6057, 0.9061], ["O", 0.4396, 0.661, 0.6486], ["O", 0.9721, 0.4624, 0.4221], ["Sr", 0.5033, 0.9686, 0.5536], ["O", 0.4391, 0.7847, 0.8191], ["Y", 0.1233, 0.9635, 0.8562], ["Sr", 0.7274, 0.5311, 0.7951], ["Sr", 0.4688, 0.7934, 0.8838], ["O", 0.9562, 0.72, 0.621], ["O", 0.4941, 0.6734, 0.4953], ["Y", 0.3329, 0.7242, 0.5262], ["Sr", 0.131, 0.0387, 0.6855], ["Sr", 0.9945, 0.2513, 0.4561], ["O", 0.5289, 0.2388, 0.8077], ["Y", 0.6232, 0.6365, 0.5404], ["O", 0.7055, 0.8398, 0.885], ["O", 0.1235, 0.1192, 0.9831], ["O", 0.0613, 0.0025, 0.4312], ["Sr", 0.6873, 0.1545, 0.769], ["Sr", 0.1746, 0.0302, 0.5505], ["Y", 0.0164, 0.1255, 0.9259], ["Sr", 0.8972, 0.5169, 0.7048], ["O", 0.3404, 0.0206, 0.5898], ["O", 0.4074, 0.4165, 0.5477], ["Sr", 0.6632, 0.1314, 0.4603], ["Y", 0.4094, 0.5456, 0.6006], ["O", 0.9455, 0.0134, 0.8813], ["Sr", 0.8926, 0.1919, 0.6833], ["Sr", 0.8175, 0.8654, 0.8285], ["Y", 0.1898, 0.4367, 0.5423], ["Sr", 0.9946, 0.2781, 0.5974], ["O", 0.6697, 0.6459, 0.9747], ["O", 0.0264, 0.4775, 0.5761], ["O", 0.2797, 0.4311, 0.6269], ["O", 0.5589, 0.9832, 0.773], ["Sr", 0.4108, 0.3587, 0.7684], ["Y", 0.1922, 0.3087, 0.8584], ["Sr", 0.5577, 0.6174, 0.7012], ["Sr", 0.7055, 0.0693, 0.633], ["O", 0.1316, 0.6196, 0.3988], ["Sr", 0.9076, 0.554, 0.5286], ["O", 0.2981, 0.7893, 0.4214], ["Y", 0.3737, 0.5965, 0.8174], ["O", 0.9313, 0.3854, 0.6558], ["O", 0.7864, 0.7004, 0.5631], ["Sr", 0.6199, 0.3368, 0.5533], ["O", 0.925, 0.5124, 0.7693], ["O", 0.0256, 0.8414, 0.8209], ["O", 0.3074, 0.632, 0.875], ["O", 0.635, 0.1313, 0.3934], ["O", 0.2581, 0.569, 0.4944], ["O", 0.4588, 0.657, 0.9408], ["O", 0.3935, 0.3689, 0.976], ["O", 0.2203, 0.6679, 0.7823], ["Sr", 0.3627, 0.874, 0.6387], ["Sr", 0.1067, 0.6545, 0.8531], ["Sr", 0.3028, 0.2274, 0.6051], ["O", 0.3164, 0.9716, 0.6959], ["O", 0.5711, 0.2146, 0.957], ["O", 0.0526, 0.422, 0.4954], ["O", 0.046, 0.2079, 0.7259], ["O", 0.7748, 0.2932, 0.4262], ["O", 0.2301, 0.0213, 0.808], ["O", 0.9198, 0.2645, 0.8991], ["O", 0.8964, 0.8797, 0.9798], ["O", 0.5148, 0.5507, 0.7718], ["Sr", 0.5219, 0.9892, 0.707], ["O", 0.0271, 0.2604, 0.8267], ["Sr", 0.2353, 0.7483, 0.9433], ["O", 0.716, 0.9509, 0.5762], ["Sr", 0.0242, 0.4778, 0.9452], ["O", 0.377, 0.3743, 0.406], ["Sr", 0.8242, 0.5417, 0.6173], ["O", 0.8069, 0.4606, 0.9618], ["O", 0.0552, 0.8951, 0.7308], ["Sr", 0.3641, 0.1368, 0.9247], ["O", 0.879, 0.8819, 0.4042], ["O", 0.6965, 0.142, 0.7011], ["O", 0.8927, 0.9719, 0.6413], ["O", 0.6951, 0.4848, 0.5073], ["Sr", 0.9389, 0.8938, 0.4775], ["O", 0.2354, 0.5228, 0.954], ["O", 0.9789, 0.6852, 0.4827], ["O", 0.1301, 0.186, 0.6396], ["O", 0.612, 0.5248, 0.5902], ["O", 0.7263, 0.4067, 0.8952], ["Sr", 0.4376, 0.0514, 0.8235], ["O", 0.4935, 0.9813, 0.4294]]}, "structure_after_r2scan": {"lattice_angstrom": [[11.361, 0.0, 0.0], [0.0, 11.361, 0.0], [0.0, 0.0, 36.886]], "sites_fractional": [["Ge", 0.9854, 0.977, 0.3896], ["Ge", 0.2614, 0.2657, 0.3898], ["Ge", 0.0131, 0.5132, 0.3791], ["Ge", 0.2253, 0.7266, 0.3835], ["Ge", 0.5155, 0.0181, 0.3839], ["Ge", 0.7321, 0.2409, 0.3832], ["Ge", 0.4734, 0.4731, 0.3853], ["Ge", 0.7668, 0.7717, 0.3862], ["Ge", 0.1306, 0.3714, 0.3465], ["Ge", 0.3691, 0.1278, 0.3487], ["Ge", 0.1188, 0.872, 0.3473], ["Ge", 0.3704, 0.619, 0.347], ["Ge", 0.6185, 0.375, 0.3456], ["Ge", 0.8804, 0.1246, 0.3501], ["Ge", 0.6255, 0.8754, 0.347], ["Ge", 0.8712, 0.6308, 0.3461], ["Ge", 0.0007, 0.2481, 0.3089], ["Ge", 0.2479, 0.9993, 0.3093], ["Ge", 0.998, 0.7503, 0.3071], ["Ge", 0.2495, 0.4979, 0.3071], ["Ge", 0.4961, 0.2467, 0.3078], ["Ge", 0.7526, 0.0022, 0.309], ["Ge", 0.4992, 0.7479, 0.309], ["Ge", 0.7477, 0.5011, 0.3083], ["Ge", 0.125, 0.125, 0.2695], ["Ge", 0.375, 0.375, 0.2695], ["Ge", 0.125, 0.625, 0.2695], ["Ge", 0.375, 0.875, 0.2695], ["Ge", 0.625, 0.125, 0.2695], ["Ge", 0.875, 0.375, 0.2695], ["Ge", 0.625, 0.625, 0.2695], ["Ge", 0.875, 0.875, 0.2695], ["Ge", 0.0, 0.0, 0.231], ["Ge", 0.25, 0.25, 0.231], ["Ge", 0.0, 0.5, 0.231], ["Ge", 0.25, 0.75, 0.231], ["Ge", 0.5, 0.0, 0.231], ["Ge", 0.75, 0.25, 0.231], ["Ge", 0.5, 0.5, 0.231], ["Ge", 0.75, 0.75, 0.231], ["Ge", 0.125, 0.375, 0.1925], ["Ge", 0.375, 0.125, 0.1925], ["Ge", 0.125, 0.875, 0.1925], ["Ge", 0.375, 0.625, 0.1925], ["Ge", 0.625, 0.375, 0.1925], ["Ge", 0.875, 0.125, 0.1925], ["Ge", 0.625, 0.875, 0.1925], ["Ge", 0.875, 0.625, 0.1925], ["Ge", 0.0, 0.25, 0.154], ["Ge", 0.25, 0.0, 0.154], ["Ge", 0.0, 0.75, 0.154], ["Ge", 0.25, 0.5, 0.154], ["Ge", 0.5, 0.25, 0.154], ["Ge", 0.75, 0.0, 0.154], ["Ge", 0.5, 0.75, 0.154], ["Ge", 0.75, 0.5, 0.154], ["Ge", 0.125, 0.125, 0.1155], ["Ge", 0.375, 0.375, 0.1155], ["Ge", 0.125, 0.625, 0.1155], ["Ge", 0.375, 0.875, 0.1155], ["Ge", 0.625, 0.125, 0.1155], ["Ge", 0.875, 0.375, 0.1155], ["Ge", 0.625, 0.625, 0.1155], ["Ge", 0.875, 0.875, 0.1155], ["Ge", 0.0004, 0.9969, 0.0792], ["Ge", 0.2531, 0.2489, 0.077], ["Ge", 0.0026, 0.4986, 0.0765], ["Ge", 0.2555, 0.7452, 0.0751], ["Ge", 0.5045, 0.9968, 0.0742], ["Ge", 0.748, 0.2517, 0.0766], ["Ge", 0.4968, 0.5051, 0.0759], ["Ge", 0.7424, 0.7579, 0.0769], ["Ge", 0.1341, 0.3761, 0.0378], ["Ge", 0.3738, 0.1239, 0.0368], ["Ge", 0.1206, 0.8704, 0.0405], ["Ge", 0.3872, 0.6326, 0.0313], ["Ge", 0.6206, 0.3788, 0.038], ["Ge", 0.8742, 0.1178, 0.0417], ["Ge", 0.6164, 0.8654, 0.031], ["Ge", 0.8683, 0.6257, 0.0421], ["Ge", 0.0186, 0.2247, 0.0074], ["Ge", 0.2241, 0.0094, 0.002], ["Ge", 0.976, 0.7609, 0.0038], ["Ge", 0.28, 0.4754, 0.997], ["Ge", 0.4875, 0.2647, 0.9983], ["Ge", 0.7778, 0.9832, 0.9984], ["Ge", 0.5203, 0.724, 0.9782], ["Ge", 0.7337, 0.5218, 0.0017], ["O", 0.4337, 0.7637, 0.7279], ["O", 0.7115, 0.6295, 0.675], ["O", 0.753, 0.213, 0.5818], ["O", 0.2691, 0.9475, 0.9616], ["O", 0.2009, 0.2058, 0.4287], ["Y", 0.879, 0.4116, 0.8652], ["Y", 0.7407, 0.266, 0.9375], ["O", 0.9527, 0.2691, 0.9667], ["O", 0.8097, 0.0458, 0.8026], ["O", 0.4449, 0.7331, 0.569], ["O", 0.7715, 0.0569, 0.9555], ["Sr", 0.5872, 0.7409, 0.6224], ["Sr", 0.1129, 0.3464, 0.6782], ["O", 0.9293, 0.9493, 0.5452], ["O", 0.819, 0.0877, 0.4837], ["Sr", 0.974, 0.7086, 0.769], ["O", 0.2458, 0.4037, 0.8143], ["Sr", 0.8867, 0.7873, 0.6807], ["Y", 0.8479, 0.847, 0.5884], ["Y", 0.069, 0.5604, 0.4613], ["O", 0.5402, 0.8559, 0.9544], ["O", 0.723, 0.7222, 0.7844], ["O", 0.5311, 0.5313, 0.4255], ["O", 0.4517, 0.9876, 0.8875], ["O", 0.5784, 0.1255, 0.5233], ["Sr", 0.9002, 0.8008, 0.9148], ["Y", 0.5651, 0.3113, 0.8596], ["Sr", 0.4956, 0.75, 0.4378], ["Sr", 0.4082, 0.4658, 0.4805], ["Y", 0.832, 0.1547, 0.8493], ["O", 0.8758, 0.5975, 0.8838], ["O", 0.7077, 0.7191, 0.4265], ["Sr", 0.2464, 0.8647, 0.7597], ["Sr", 0.2294, 0.606, 0.7185], ["O", 0.0721, 0.4353, 0.8821], ["O", 0.5086, 0.5109, 0.8644], ["Y", 0.6221, 0.9842, 0.9152], ["O", 0.3596, 0.3057, 0.8873], ["O", 0.0333, 0.6056, 0.6951], ["Y", 0.5408, 0.778, 0.7753], ["Sr", 0.0031, 0.0515, 0.7753], ["Sr", 0.0615, 0.3674, 0.7728], ["O", 0.0221, 0.6907, 0.964], ["O", 0.1068, 0.8134, 0.8951], ["O", 0.1351, 0.2374, 0.5555], ["O", 0.1508, 0.123, 0.893], ["O", 0.5193, 0.9196, 0.6447], ["O", 0.7427, 0.3258, 0.8283], ["Y", 0.3663, 0.488, 0.907], ["O", 0.269, 0.9004, 0.5093], ["Sr", 0.2589, 0.9853, 0.4478], ["O", 0.2161, 0.6142, 0.571], ["Sr", 0.7404, 0.5095, 0.4452], ["Sr", 0.0837, 0.5833, 0.6222], ["Y", 0.7596, 0.0757, 0.5414], ["O", 0.2314, 0.4052, 0.7283], ["O", 0.667, 0.1532, 0.8866], ["Sr", 0.6738, 0.5906, 0.9103], ["O", 0.3977, 0.6485, 0.6489], ["O", 0.9564, 0.4554, 0.4197], ["Sr", 0.4642, 0.9578, 0.5531], ["O", 0.4189, 0.7709, 0.8189], ["Y", 0.0962, 0.953, 0.8566], ["Sr", 0.6941, 0.5166, 0.7966], ["Sr", 0.4579, 0.774, 0.8825], ["O", 0.9195, 0.7095, 0.6225], ["O", 0.4642, 0.6678, 0.4955], ["Y", 0.3003, 0.7138, 0.5259], ["Sr", 0.0947, 0.0274, 0.6859], ["Sr", 0.9673, 0.2403, 0.4557], ["O", 0.5029, 0.2245, 0.809], ["Y", 0.5867, 0.6229, 0.5418], ["O", 0.6856, 0.8256, 0.8887], ["O", 0.1139, 0.1153, 0.9844], ["O", 0.0409, 0.0059, 0.4332], ["Sr", 0.6567, 0.1375, 0.769], ["Sr", 0.1386, 0.0199, 0.5488], ["Y", 0.9972, 0.1174, 0.9266], ["Sr", 0.8582, 0.5019, 0.7068], ["O", 0.2994, 0.0081, 0.5901], ["O", 0.3745, 0.4152, 0.5465], ["Sr", 0.6323, 0.135, 0.4609], ["Y", 0.3709, 0.5354, 0.5999], ["O", 0.9221, 0.0043, 0.8829], ["Sr", 0.8569, 0.1778, 0.6819], ["Sr", 0.7883, 0.8558, 0.8302], ["Y", 0.1565, 0.4277, 0.5421], ["Sr", 0.9586, 0.2673, 0.597], ["O", 0.6586, 0.641, 0.9786], ["O", 0.9901, 0.4655, 0.5766], ["O", 0.2412, 0.4195, 0.6261], ["O", 0.5297, 0.9677, 0.7726], ["Sr", 0.3811, 0.3427, 0.7687], ["Y", 0.1699, 0.2947, 0.8582], ["Sr", 0.5164, 0.5972, 0.7002], ["Sr", 0.6649, 0.0595, 0.6319], ["O", 0.1199, 0.6167, 0.4004], ["Sr", 0.8729, 0.5443, 0.5295], ["O", 0.2851, 0.7868, 0.4226], ["Y", 0.3445, 0.5866, 0.8161], ["O", 0.8929, 0.3737, 0.6567], ["O", 0.748, 0.6869, 0.5653], ["Sr", 0.5828, 0.3261, 0.5534], ["O", 0.8948, 0.5019, 0.772], ["O", 0.9946, 0.8266, 0.8236], ["O", 0.2868, 0.6237, 0.8752], ["O", 0.6259, 0.1273, 0.394], ["O", 0.2254, 0.5601, 0.4942], ["O", 0.452, 0.6409, 0.941], ["O", 0.3822, 0.3673, 0.9784], ["O", 0.1917, 0.6581, 0.7831], ["Sr", 0.3246, 0.8606, 0.6379], ["Sr", 0.0839, 0.6439, 0.8546], ["Sr", 0.2629, 0.2133, 0.6064], ["O", 0.2801, 0.9593, 0.6962], ["O", 0.5519, 0.2071, 0.9589], ["O", 0.0181, 0.414, 0.4954], ["O", 0.0086, 0.1984, 0.7264], ["O", 0.7587, 0.2909, 0.4276], ["O", 0.2024, 0.0084, 0.8084], ["O", 0.8968, 0.253, 0.9002], ["O", 0.8864, 0.875, 0.9827], ["O", 0.4855, 0.5376, 0.772], ["Sr", 0.4868, 0.9755, 0.7063], ["O", 0.0026, 0.2454, 0.8277], ["Sr", 0.223, 0.7441, 0.9424], ["O", 0.6785, 0.9397, 0.576], ["Sr", 0.0061, 0.4764, 0.9444], ["O", 0.3707, 0.3708, 0.4065], ["Sr", 0.7863, 0.5291, 0.6182], ["O", 0.7903, 0.4521, 0.9634], ["O", 0.023, 0.8842, 0.7321], ["Sr", 0.3442, 0.1242, 0.9245], ["O", 0.8703, 0.8773, 0.4041], ["O", 0.66, 0.1304, 0.7013], ["O", 0.8493, 0.959, 0.6422], ["O", 0.6634, 0.4749, 0.5086], ["Sr", 0.9073, 0.8854, 0.4761], ["O", 0.2208, 0.5178, 0.9548], ["O", 0.9385, 0.6713, 0.4816], ["O", 0.09, 0.1762, 0.6409], ["O", 0.5749, 0.5125, 0.5919], ["O", 0.7028, 0.3939, 0.8973], ["Sr", 0.4127, 0.0335, 0.8241], ["O", 0.4797, 0.9789, 0.4291]]}, "definitions": "The barrier for holes is the channel's valence edge less the insulator's, and that for electrons is the insulator's conduction edge less the channel's. By our own rule, the glass's valence edge passes over one filled level for every 20 anions, which in oxides usually puts it 0.2 to 0.7 eV under the highest, and with nitrogen can put it further. Its conduction edge passes over up to as many empty levels that are spread over fewer than ten atoms.", "run_times": ["r²SCAN and HSE06 on the channel's crystal in our DFT code (8 atoms): 44 s on 16 vCPUs (Intel Xeon).", "melt, quench and vibrations of the glass with PET-MAD, 6 runs (101 atoms): 1,297 to 1,345 s each on 4 vCPUs (AMD EPYC).", "r²SCAN relaxation of the glass in our DFT code, 6 runs (101 atoms): 209 to 614 s each on 16 vCPUs (AMD EPYC, Intel Xeon).", "levels of the glass in our DFT code, once with HSE06 and twice with dielectric-dependent PBE0, 6 runs (101 atoms): 263 to 509 s each on 16 vCPUs (AMD EPYC, Intel Xeon).", "melt and quench of the insulator on the channel with PET-MAD, 10 runs (233 atoms): 493 to 1,026 s each on 16 vCPUs (AMD EPYC, Intel Xeon).", "r²SCAN relaxation of the stack in our DFT code, 10 runs (233 atoms): 293 to 1,273 s each on 16 vCPUs (AMD EPYC, Intel Xeon)."]}